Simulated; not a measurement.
{"formula": "MgHf2Ni9", "space_group": "P4/mmm", "property": "relaxed structure and formation energy", "method": {"name": "r²SCAN", "program": "dft", "known_error": "On magnetic metals in our tests, it missed measured formation enthalpies by 0.08 eV per atom and volumes by 2% on average. Its competing phases and elements may have used any of our builds. Put on one zero, their energies agreed within 0.13 meV per atom in nine of ten, but about one magnetic run in fifty ended in another state."}, "notes": ["A learned potential took the relaxation's first steps, and DFT finished it. No distortion of lower symmetry was looked for, except any that an order of spins or orbitals brings, so the crystal may be unstable against one.", "The values with spin–orbit coupling rest on a further run, with no atom moved and the spins started along c. All the others leave it out.", "The hull is built from a list of measured and predicted phases of these elements, in the same method. Most of those were relaxed by a learned potential and then loosely by DFT, which in a few left the potential's cell as it was.", "In our tests the cohesive energies of 22 transition metals missed by 0.4 eV per atom on average, and a compound carries its elements' errors in proportion.", "The states at the Fermi level are averaged over about 0.1 eV.", "A label such as Ni1 counts that element's sites, in the structure's order.", "Our list of phases has no other structure of this formula, so none was compared.", "r²SCAN can give a metal moments that are too large, or that the real one lacks, and can choose the wrong order."], "structure": {"cell": {"a": 3.673, "c": 10.934}, "sites": [["Mg", "1a", 0, 0, 0], ["Hf", "2g", 0, 0, 0.3282], ["Ni", "1c", 0.5, 0.5, 0], ["Ni", "2e", 0, 0.5, 0.5], ["Ni", "2h", 0.5, 0.5, 0.332], ["Ni", "4i", 0, 0.5, 0.1612]], "relaxed_in": "r²SCAN", "before_relaxation": {"source": "a calculated one from the Alexandria database", "space_group": "P4/mmm", "cell": {"a": 3.709, "c": 11.049}, "sites": [["Mg", "1a", 0, 0, 0], ["Hf", "2g", 0, 0, 0.3285], ["Ni", "1c", 0.5, 0.5, 0], ["Ni", "2e", 0, 0.5, 0.5], ["Ni", "2h", 0.5, 0.5, 0.3326], ["Ni", "4i", 0, 0.5, 0.1625]]}}, "values": {"formation_energy_eV_per_atom": -0.338, "energy_above_hull_meV_per_atom": 38, "cohesive_energy_eV_per_atom": 5.03, "band_gap_eV": 0.0, "states_at_fermi_level_per_eV_per_atom": 0.39, "unenhanced_sommerfeld_coefficient_mJ_per_K2_per_mol_of_atoms": 0.91, "density_g_per_cm3": 10.24, "volume_Å3_per_atom": 12.3, "magnetic_order": "ferromagnetic", "kind_of_order_is_decided_in_this_method": true, "net_moment_μB_per_formula_unit": 1.26, "formation_energy_with_spin_orbit_eV_per_atom": -0.342, "band_gap_with_spin_orbit_eV": 0.0, "states_at_fermi_level_with_spin_orbit_per_eV_per_atom": 0.4, "dimensions_of_bonding": 3, "is_polar": false, "nearest_neighbours_Å": {"Mg–Ni": 2.55, "Ni–Ni": 2.55, "Hf–Ni": 2.59}, "neighbours": {"Mg": "12 Ni (8 at 2.55 and 4 at 2.60 Å) [cuboctahedron]", "Hf": "12 Ni (4 at 2.59, 4 at 2.60 and 4 at 2.63 Å) [cuboctahedron]", "Ni1": "8 Ni at 2.55 Å and 4 Mg at 2.60 Å [cuboctahedron]", "Ni2": "8 Ni at 2.60 Å and 4 Hf at 2.63 Å [cuboctahedron]", "Ni3": "8 Ni (4 at 2.60 and 4 at 2.62 Å) and 4 Hf at 2.60 Å [cuboctahedron]", "Ni4": "2 Mg at 2.55 Å, 8 Ni (2 at 2.55, 4 at 2.60 and 2 at 2.62 Å) and 2 Hf at 2.59 Å [cuboctahedron]"}, "shortest_distances_of_other_pairs_Å": {"Mg–Hf": 3.59, "Mg–Mg": 3.67, "Hf–Hf": 3.67}, "lowest_mixture_of_other_formulas": [{"formula": "HfNi3", "space_group": "P6_3/mmc", "share_of_atoms": 0.667, "formation_energy_eV_per_atom": -0.501}, {"formula": "MgNi2", "space_group": "P6_3/mmc", "share_of_atoms": 0.25, "formation_energy_eV_per_atom": -0.167, "structure_is_from": "the Materials Project"}, {"formula": "Ni", "share_of_atoms": 0.083}], "energy_above_that_mixture_meV_per_atom": 38}, "notes_on_the_results": {"notes": ["The formation energy is relative to hcp Mg, hcp Hf and ferromagnetic fcc Ni.", "The relaxed crystal is itself among the listed phases, one from Alexandria."]}, "run_times": {"relaxation_and_ground_state": ["The learned potential PET-OMat, first guess at the structure, which DFT may not use (12 atoms): 10 s on 4 vCPUs (AMD EPYC).", "r²SCAN single point, 9 runs (12 atoms): from 13 s (256 k-points, light settings) to 2.1 min (256 k-points, spin-polarised, light settings) on 4 vCPUs (Intel Xeon), summing to 11 min.", "r²SCAN single point, 5 runs (spin-polarised): from 17 s (12 atoms, 588 k-points) to 75 s (24 atoms, 392 k-points) on 16 vCPUs (Intel Xeon), summing to 2.9 min.", "r²SCAN relaxation (12 atoms, 256 k-points, spin-polarised, 5 steps): 20 s on 16 vCPUs (Intel Xeon).", "r²SCAN single point, 6 runs (24 atoms, 128 k-points, spin-polarised, light settings): 98 s to 4.5 min each on 16 vCPUs (Intel Xeon), summing to 16 min.", "r²SCAN single point with band energies (12 atoms, 784 k-points, bands at 149 k-points, spin-polarised): 45 s on 16 vCPUs (Intel Xeon).", "r²SCAN single point with density of states (12 atoms, 128 k-points, 1,024-point k-mesh for the density of states, spin-polarised): 36 s on 16 vCPUs (Intel Xeon).", "r²SCAN+SOC single point with density of states (12 atoms, 128 k-points, 1,024-point k-mesh for the density of states): 43 s on 16 vCPUs (Intel Xeon).", "Together these used 6.6 vCPU-hours."]}}